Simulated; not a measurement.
{"formula": "FeGe2O4", "space_group": "P4_122", "property": "magnetic ordering temperature, exchange couplings and magnons", "method": {"name": "r²SCAN+U (U = 2.5 eV on Fe) fit to collinear orders' energies, with a classical Monte Carlo", "program": "The DFT code and UppASD 6.0.2", "known_error": "On oxides and fluorides with a U it was mostly too low, and came within a quarter of the measured ordering temperature for 7 of 9 in our first test but only 1 of 11 in a second, where it gave 0.1 to 2 times the measured one, and it was far too high for a ferromagnetic iodide."}, "notes": ["These values belong to the calculated collinear order, which may well not be the real one, and another order would have others.", "The couplings are from the energies of collinear orders, with the relaxed crystal held. 13 runs were made, in cells of up to 56 atoms. The k-meshes have 16 to 36 points.", "The model leaves out anisotropy, which can hold a collinear order against a small gain.", "The Curie–Weiss temperature is much rougher than an ordering temperature, and can have the wrong sign where couplings compete.", "A coupling's neighbours are the number of such pairs that an atom of its first site has, on average.", "With the same couplings, quantum spins S would have mean-field and Curie–Weiss temperatures (S + 1)/S times as large as these classical ones.", "With a U the couplings and magnons may still be too strong. Classical spins order too low, which can hide that in the temperature.", "The remaining notes are on the crystal's structure and ground state.", "In our tests on oxides, the gap in r²SCAN with a U missed measured ones by 0.5 eV on average, and was about as often too wide as too narrow.", "r²SCAN+U can choose the wrong magnetic order, or give one to a crystal that really has none."], "caution": "Some of these results are doubtful; see the notes after them.", "structure": {"cell": {"a": 6.386, "c": 8.177}, "sites": [["Fe", "4a", 0, 0.2535, 0], ["Ge", "4b", 0.5, 0.2638, 0], ["Ge", "4c", 0.2505, 0.2505, 0.375], ["O", "8d", 0.072, 0.2868, 0.7579], ["O", "8d", 0.29, 0.4882, 0.9878]], "relaxed_in": "r²SCAN+U (U = 2.5 eV on Fe)", "starting_structure": "a calculated one from the Open Quantum Materials Database"}, "values": {"curie_temperature_K": null, "mean_field_temperature_K": null, "curie_weiss_temperature_K": 19, "model_keeps_the_order": false, "magnon_bandwidth_meV": null, "mean_spins_with_what_they_induce_μB": {"Fe": 4.0}, "chief_couplings": [{"pair": "Fe–Fe", "distance_Å": 3.07, "neighbours": 2, "J_meV": 2.88}, {"pair": "Fe–Fe", "distance_Å": 5.16, "neighbours": 2, "J_meV": 0.14}, {"pair": "Fe–Fe", "distance_Å": 5.22, "neighbours": 2, "J_meV": 0.04}, {"pair": "Fe–Fe", "distance_Å": 5.43, "neighbours": 4, "J_meV": 0.12}, {"pair": "Fe–Fe", "distance_Å": 6.39, "neighbours": 2, "J_meV": -0.71}, {"pair": "Fe–Fe", "distance_Å": 6.55, "neighbours": 2, "J_meV": -0.12}]}, "ground_state": {"method": "r²SCAN+U", "program": "dft", "energy_above_hull_meV_per_atom": 238, "magnetic_order": "ferromagnetic", "kind_of_order_is_decided_in_this_method": false}, "notes_on_the_results": {"notes": ["They are fitted to E = −Σ J e·e over pairs of unit vectors, so a positive J favours parallel spins. There are 7 couplings, out to 6.5 Å, which take in those of longer bonds. Of the couplings, 1 is too small to tell from none, and taken as none. The fit misses the energies by 0.03 meV per spin, where those energies span 6.6 meV per spin. One of the orders lies 0.66 meV per spin below the calculated order.", "All of one atom's couplings add up to: Fe +4.95 meV.", "Cooled in UppASD, the model ends in another collinear order, 0.65 meV per spin below this order. That gain is 20.8% of the cooled state's energy. In that state the Fe–Fe pairs at 5.43 Å that are parallel in this order have a mean cosine of −1.00, and the Fe–Fe pairs at 6.39 Å that are parallel in this order have a mean cosine of −1.00.", "In a classical Monte Carlo (UppASD) the cooled state orders at 8.3 K, against 24 K in mean field. Since that state isn't the collinear order that was calculated, neither of its temperatures is given as a value.", "The remaining notes are on the crystal's structure and ground state.", "The magnetic order is undecided, since the lowest states are too close to rank with confidence.", "The gap depends on the order: in r²SCAN+U and on the same k-points, another state, with opposed spins and no net moment, has a gap that is 0.15 eV wider."]}, "run_times": {"this_property": ["r²SCAN+U single point, 2 runs (28 atoms, 36 k-points, spin-polarised): 37 to 47 s each on 4 vCPUs (Intel Xeon).", "r²SCAN+U single point, 11 runs (spin-polarised): from 21 s (56 atoms, 3×3×3 k-mesh) to 95 s (56 atoms, 16 k-points) on 16 vCPUs, summing to 8.1 min.", "UppASD, classical Heisenberg Monte Carlo temperature scan with the model's ground state (4 spins and 28 couplings per cell, supercells of some thousands of spins): 24 s on 16 vCPUs (AMD EPYC).", "Together these used 2.3 vCPU-hours."]}}